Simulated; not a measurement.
{"material": "amorphous SiO₂/largely crystalline HfO₂ with an oxide layer of 50% Mg and 50% V, at 3.6×10¹⁴ cations/cm²", "family": "thinner and thicker dipole layers between amorphous silica and largely crystalline hafnia", "design": {"dopant": "V", "codopant": "Mg", "share": 50, "cations": 4}, "added_cations_1e14_per_cm2": {"Mg": 1.81, "V": 1.81}, "method": "Learned potentials made this structure. NEP89 quenched the two films, and PET-MAD relaxed them, and then, with every mass set to 25 u, melted the middle of the stack at 5000 K, held it at 3200 K for 4.5 ps, cooled it to 1400 K in 9 ps and then to 100 K, and relaxed it. r²SCAN at 500 eV (PAW, Γ point, dipole correction) then relaxed it for up to 12 steps, towards 0.12 eV/Å. Atoms tagged 0 stayed where the potentials put them, and those tagged 2 moved as one body. The undoped stacks' and crystalline oxides' values were calculated beforehand in the DFT code, with the same PAW files. A threshold shift is the vacuum step of a blank, which is the same stack with a layer of HfO₂, less this stack's. The blank's layer has as many cations as this one. What HSE06 adds to the blank is taken from a blank with eight. No cell was tested for whether bonds still join the silica to the hafnia.", "check_against_measurements": "At this dose the method failed its check. With La, Al and Y, mean shifts from the blank were 0.165 V off, where predicting no shift gives 0.166, though the three came out in the measured order. From the stack with no layer, which wasn't the check's zero, they were 0.05 V off. The measured values were interpolated or scaled from other doses, and the other elements and quantities are unchecked at this one. Measured with Mg alone, in other stacks: −0.2 V (Ritzenthaler et al., ICICDT 2015) and −0.5 V (Sato et al., VLSI Symposium 2008), both at unknown doses. No measured shift was compared for V.", "limits": "There is no silicon channel, gate metal or fixed charge, and the layer was put at the interface by hand. The potentials have no explicit long-range electrostatics. PET-MAD's energies favour large dipoles more than r²SCAN's do, so it probably exaggerates differences between layers. The slab's free faces can set its gap. The melt's height is fixed by an assumed volume for each oxide, which the added thickness mostly repeats.", "note": "This is one small glass. Its step scatters from glass to glass by 0.6 to 1.2 V, depending on the layer, so only the mean of many is a prediction. A state's shares are as the DFT code divides it among the atoms, and another division would give other shares.", "zero_of_the_shifts": "The blank only adds HfO₂ to HfO₂, which should shift nothing, yet its vacuum step lies 0.21 ± 0.05 V from that of the stack with no layer, for an unknown cause. So the zero of these shifts is unsure by about that much, and those from the blank were mostly more negative than the measured ones. This layer's mean shift is negative from the blank and positive from the stack with no layer, so the calculation doesn't show which way it moves a threshold.", "threshold_shift_of_all_cells_V": {"mean": -0.188, "standard_error": 0.069, "cells": 125, "mean_from_the_stack_with_no_layer": 0.022}, "r2SCAN": {"vacuum_step_hafnia_less_silica_eV": -1.713, "slab_gap_eV": 1.725, "highest_filled_state_shares": {"Si": 0.04, "O": 0.95, "Hf": 0.0, "V": 0.0, "Mg": 0.01}, "lowest_empty_state_shares": {"Si": 0.01, "O": 0.27, "Hf": 0.02, "V": 0.69, "Mg": 0.01}, "threshold_shift_V": -0.03, "largest_force_left_eV_per_angstrom": 0.085, "dopants": {"Mg": {"effective_coordination_number": 3.4, "oxygen_bond_angstrom": 1.991, "share_of_its_oxygens_on_Si": 0.71, "share_of_its_oxygens_on_Hf": 0.57}, "V": {"effective_coordination_number": 3.79, "oxygen_bond_angstrom": 1.702, "share_of_its_oxygens_on_Si": 0.5, "share_of_its_oxygens_on_Hf": 0.5}}, "Si_O_Si_bridges": 43, "oxygens_on_one_Si": 10, "O_O_bonds": 0}, "structure_from_the_learned_potentials": {"cell_angstrom": [10.5, 10.5, 28.0], "elements": "Si O O O O O O Si O Si O O Si O Si Si O O O O O O O Si O Si Si Si O Si O O Si O Si O O O Si Si O O O O O O Si Si O O O O O O Si Si O O O O O Si Si O O O O Si O Si O Si O Hf Hf O Hf Hf Hf O O Hf Hf O O Hf Hf O Hf O O O O O O O Hf O Hf Hf O O O Hf O O O O O O Hf O O Hf O O O Hf O O O Hf O O O Hf O Hf O O O O O O O Hf Hf O Hf Hf O O O O O O O V O O V Mg O Mg O", "tags": "00010101010100010110011010101001110000010110100111100011001011001011111012222121222122121121212221111221221122111111122222211221112121211221211111111111111", "positions_angstrom": [[4.192, 7.309, 6.332], [10.113, 2.678, 7.008], [5.676, 0.878, 5.21], [3.378, 5.238, 12.714], [7.445, 2.252, 6.716], [3.76, 7.618, 12.003], [2.158, 2.069, 6.487], [4.892, 8.805, 11.787], [2.629, 6.923, 6.105], [0.308, 2.335, 12.021], [1.363, 6.406, 8.433], [2.244, 5.564, 10.699], [7.486, 5.762, 8.667], [6.693, 7.176, 8.554], [5.198, 10.013, 6.029], [8.166, 0.352, 9.885], [8.448, 8.192, 6.466], [7.625, 5.377, 10.223], [9.058, 7.187, 11.821], [10.499, 6.681, 6.065], [5.989, 3.708, 5.342], [3.662, 2.614, 10.641], [0.776, 7.653, 10.571], [3.377, 1.341, 7.283], [0.32, 8.982, 12.759], [1.363, 6.176, 6.805], [9.95, 10.316, 12.448], [5.959, 2.256, 6.093], [4.423, 10.225, 12.345], [1.162, 3.162, 7.169], [6.44, 9.789, 7.051], [8.448, 4.902, 12.652], [0.952, 6.174, 9.931], [9.407, 10.488, 10.949], [8.837, 1.728, 7.313], [5.156, 6.067, 5.973], [8.263, 9.516, 8.869], [6.666, 4.734, 7.713], [5.213, 7.354, 9.17], [1.758, 5.031, 12.971], [4.788, 8.552, 5.426], [5.835, 2.327, 15.5], [4.723, 6.082, 10.126], [4.737, 2.256, 7.193], [6.793, 0.673, 10.623], [1.644, 3.34, 8.724], [6.424, 5.077, 6.119], [8.205, 3.358, 13.101], [8.64, 10.118, 13.379], [6.357, 0.021, 14.406], [1.002, 3.68, 12.594], [8.926, 6.031, 7.983], [8.643, 1.626, 8.921], [3.774, 10.405, 6.699], [5.452, 2.991, 14.048], [8.812, 5.661, 11.282], [4.245, 7.67, 7.93], [7.83, 5.786, 5.618], [5.226, 8.631, 10.193], [1.404, 4.589, 6.482], [0.837, 6.373, 12.902], [0.128, 7.58, 12.048], [8.938, 6.659, 6.473], [8.978, 0.225, 6.701], [9.184, 2.592, 12.05], [2.813, 1.052, 8.78], [10.187, 5.275, 10.449], [2.375, 2.283, 9.782], [1.037, 1.925, 10.67], [3.634, 6.148, 11.338], [6.278, 8.396, 12.651], [8.029, 9.513, 7.259], [9.362, 4.446, 16.902], [9.601, 1.475, 22.363], [4.353, 9.308, 21.262], [0.854, 7.869, 22.786], [6.102, 1.473, 22.363], [4.656, 2.79, 17.456], [9.601, 6.724, 22.362], [4.315, 4.222, 19.082], [2.603, 8.191, 20.97], [7.851, 9.311, 21.265], [2.602, 6.721, 22.359], [8.898, 1.716, 17.409], [0.849, 5.428, 22.728], [0.852, 4.057, 21.26], [9.711, 5.409, 18.68], [7.847, 5.431, 22.735], [5.992, 0.301, 18.735], [4.221, 1.506, 18.967], [7.853, 2.623, 22.789], [3.636, 1.148, 16.549], [6.102, 2.943, 20.974], [0.864, 9.541, 19.197], [7.853, 7.872, 22.79], [4.351, 7.869, 22.788], [7.851, 4.061, 21.263], [2.49, 8.992, 17.339], [7.888, 8.602, 17.218], [9.87, 0.499, 18.566], [7.702, 8.3, 15.192], [2.602, 2.941, 20.968], [4.35, 2.62, 22.788], [4.474, 8.32, 17.114], [7.847, 0.182, 22.738], [9.59, 0.222, 20.778], [4.057, 6.686, 18.372], [6.475, 2.048, 17.956], [0.854, 2.619, 22.787], [2.598, 0.217, 20.777], [2.429, 5.507, 18.643], [6.61, 2.988, 12.894], [9.208, 7.173, 17.844], [7.82, 3.126, 16.617], [0.4, 1.022, 12.986], [4.26, 2.072, 13.502], [3.965, 6.649, 15.701], [0.853, 9.307, 21.261], [9.601, 8.196, 20.974], [6.097, 0.22, 20.778], [0.849, 0.178, 22.73], [4.352, 4.058, 21.261], [2.599, 5.467, 20.776], [1.093, 1.416, 18.274], [6.082, 9.724, 17.033], [6.102, 6.721, 22.362], [6.096, 5.47, 20.776], [5.938, 5.577, 18.634], [7.844, 9.769, 19.024], [0.948, 6.845, 19.285], [4.352, 0.178, 22.733], [5.056, 4.519, 14.496], [6.103, 8.194, 20.974], [3.281, 4.291, 16.709], [9.59, 5.471, 20.777], [2.638, 0.252, 18.525], [0.698, 8.073, 17.74], [9.602, 2.945, 20.974], [2.602, 1.472, 22.36], [4.432, 0.419, 14.808], [4.352, 5.427, 22.732], [1.893, 4.834, 14.61], [7.837, 4.668, 19.129], [0.852, 4.229, 19.107], [6.41, 7.272, 17.667], [4.123, 9.098, 15.273], [8.477, 3.176, 14.676], [7.242, 9.242, 13.848], [4.42, 9.437, 19.031], [6.123, 4.378, 17.083], [3.616, 5.145, 15.239], [5.05, 1.384, 11.316], [9.792, 9.538, 17.128], [0.45, 4.77, 15.908], [1.239, 6.166, 16.982]]}, "structure_after_r2SCAN": {"cell_angstrom": [10.5, 10.5, 28.0], "elements": "Si O O O O O O Si O Si O O Si O Si Si O O O O O O O Si O Si Si Si O Si O O Si O Si O O O Si Si O O O O O O Si Si O O O O O O Si Si O O O O O Si Si O O O O Si O Si O Si O Hf Hf O Hf Hf Hf O O Hf Hf O O Hf Hf O Hf O O O O O O O Hf O Hf Hf O O O Hf O O O O O O Hf O O Hf O O O Hf O O O Hf O O O Hf O Hf O O O O O O O Hf Hf O Hf Hf O O O O O O O V O O V Mg O Mg O", "tags": "00010101010100010110011010101001110000010110100111100011001011001011111012222121222122121121212221111221221122111111122222211221112121211221211111111111111", "positions_angstrom": [[4.192, 7.309, 6.332], [10.113, 2.678, 7.008], [5.676, 0.878, 5.21], [3.465, 5.148, 12.673], [7.445, 2.252, 6.716], [3.802, 7.545, 12.008], [2.158, 2.069, 6.487], [4.925, 8.729, 11.789], [2.629, 6.923, 6.105], [0.316, 2.318, 11.926], [1.363, 6.406, 8.433], [2.256, 5.527, 10.73], [7.486, 5.762, 8.667], [6.693, 7.176, 8.554], [5.198, 10.013, 6.029], [8.175, 0.346, 9.886], [8.448, 8.192, 6.466], [7.648, 5.426, 10.239], [9.15, 7.21, 11.85], [10.499, 6.681, 6.065], [5.989, 3.708, 5.342], [3.664, 2.625, 10.633], [0.867, 7.646, 10.583], [3.377, 1.341, 7.283], [0.452, 9.004, 12.728], [1.363, 6.176, 6.805], [10.009, 10.291, 12.413], [5.959, 2.256, 6.093], [4.442, 10.134, 12.388], [1.162, 3.162, 7.169], [6.44, 9.789, 7.051], [8.54, 4.914, 12.65], [0.985, 6.172, 9.932], [9.436, 10.471, 10.93], [8.837, 1.728, 7.313], [5.156, 6.067, 5.973], [8.263, 9.516, 8.869], [6.666, 4.734, 7.713], [5.213, 7.354, 9.17], [1.821, 4.98, 12.868], [4.788, 8.552, 5.426], [5.997, 2.21, 15.368], [4.74, 6.052, 10.087], [4.737, 2.256, 7.193], [6.806, 0.652, 10.639], [1.644, 3.34, 8.724], [6.424, 5.077, 6.119], [8.3, 3.345, 13.009], [8.727, 9.991, 13.35], [6.47, -0.126, 14.369], [1.013, 3.677, 12.444], [8.926, 6.031, 7.983], [8.643, 1.626, 8.921], [3.774, 10.405, 6.699], [5.584, 2.898, 13.951], [8.856, 5.698, 11.281], [4.245, 7.67, 7.93], [7.83, 5.786, 5.618], [5.202, 8.627, 10.187], [1.404, 4.589, 6.482], [0.936, 6.361, 12.917], [0.234, 7.578, 12.063], [8.938, 6.659, 6.473], [8.978, 0.225, 6.701], [9.212, 2.613, 11.883], [2.813, 1.052, 8.78], [10.208, 5.298, 10.43], [2.389, 2.28, 9.767], [1.069, 1.826, 10.622], [3.687, 6.088, 11.319], [6.335, 8.3, 12.576], [8.029, 9.513, 7.259], [9.461, 4.283, 16.782], [9.758, 1.282, 22.223], [4.51, 9.115, 21.122], [1.011, 7.676, 22.646], [6.258, 1.28, 22.223], [4.787, 2.611, 17.309], [9.758, 6.531, 22.222], [4.461, 4.026, 18.944], [2.76, 7.998, 20.829], [8.007, 9.118, 21.125], [2.759, 6.528, 22.219], [9.027, 1.54, 17.304], [1.005, 5.235, 22.588], [1.009, 3.864, 21.12], [9.863, 5.221, 18.546], [8.004, 5.238, 22.595], [6.141, 0.121, 18.601], [4.361, 1.305, 18.805], [8.01, 2.43, 22.649], [3.758, 0.996, 16.375], [6.259, 2.75, 20.834], [1.01, 9.342, 19.056], [8.01, 7.679, 22.65], [4.508, 7.676, 22.648], [8.007, 3.868, 21.123], [2.643, 8.805, 17.191], [8.035, 8.409, 17.112], [10.014, 0.303, 18.42], [7.809, 8.106, 15.078], [2.759, 2.748, 20.828], [4.506, 2.427, 22.648], [4.63, 8.135, 16.995], [8.004, -0.012, 22.598], [9.747, 0.028, 20.638], [4.204, 6.482, 18.217], [6.599, 1.869, 17.818], [1.011, 2.426, 22.647], [2.754, 0.024, 20.637], [2.57, 5.308, 18.494], [6.722, 2.978, 12.794], [9.359, 6.993, 17.727], [7.94, 2.948, 16.498], [0.37, 1.054, 12.96], [4.417, 1.99, 13.356], [4.014, 6.506, 15.57], [1.009, 9.114, 21.121], [9.757, 8.002, 20.834], [6.254, 0.027, 20.638], [1.005, -0.015, 22.59], [4.508, 3.865, 21.121], [2.755, 5.274, 20.636], [1.235, 1.218, 18.138], [6.248, 9.529, 16.929], [6.259, 6.528, 22.222], [6.253, 5.277, 20.636], [6.078, 5.381, 18.502], [8.002, 9.578, 18.899], [1.119, 6.66, 19.145], [4.509, -0.015, 22.593], [5.166, 4.416, 14.404], [6.26, 8.001, 20.834], [3.413, 4.126, 16.562], [9.746, 5.278, 20.637], [2.774, 0.059, 18.374], [0.844, 7.88, 17.594], [9.758, 2.752, 20.834], [2.759, 1.278, 22.22], [4.506, 0.239, 14.617], [4.508, 5.234, 22.592], [1.961, 4.663, 14.49], [7.988, 4.461, 19.0], [1.004, 4.038, 18.972], [6.564, 7.075, 17.549], [4.316, 8.923, 15.152], [8.64, 3.073, 14.554], [7.335, 9.095, 13.783], [4.567, 9.247, 18.894], [6.271, 4.205, 16.954], [3.691, 5.003, 15.096], [5.053, 1.374, 11.328], [9.935, 9.351, 16.979], [0.473, 4.651, 15.71], [1.332, 5.964, 16.842]]}, "run_times": ["melt and quench of 2 cells with the learned potential PET-MAD, 64 runs (155 atoms): 1,816 to 5,618 s each on 4 vCPUs (AMD EPYC, Intel Xeon).", "r²SCAN relaxation, 128 runs (155 atoms): 90 to 798 s each on 16 vCPUs (AMD EPYC, Intel Xeon).", "HSE06 single point, 4 runs (155 atoms): 434 to 780 s each on 16 vCPUs (AMD EPYC)."]}